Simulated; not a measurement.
{"step": "Si2* → 2 Si*", "face": "Mo₃Si(110)", "about": "Part of a survey of atoms and small clusters of C, B, Si and P, some with N or O, which a precursor or co-reactant might leave in the thermal atomic layer deposition of Mo3Si on itself. The slab was cut from the crystal at rev-vdW-DF2's lattice (a = 4.891 Å), and is 6.7 Å thick, with its lowest 44% of atoms held and Si outermost. In rev-vdW-DF2 it had the lowest surface energy of 15 endings of 5 low-index faces that aren't polar, each in its smallest cell, at chemical potentials midway between those of the film's equilibria with its two neighbouring solids. In rev-vdW-DF2's tests of this slab with Cl, CO and an adatom, a finer k-mesh than the energies' moved an energy of adsorption by up to 0.008 eV (0.5%), a wider cell (where the site was the same) by 0.005 eV (0.3%), and more held layers by 0.05 eV (3.1%), where the percentages are of those energies' mean size.", "method": "Plane-wave PAW DFT in our DFT code. rev-vdW-DF2 made the structures and vibrations, from starts that learned potentials proposed, and r²SCAN+rVV10, optB88-vdW and RPBE are single points on those structures. optB88-vdW is close kin to rev-vdW-DF2, so their agreement shows little, and RPBE has no dispersion, so it binds large fragments too weakly. A star marks what is adsorbed. Each fragment is alone in its cell on a clean face, where a film that grows is crowded and rough. Energies are electronic, with no zero-point energy unless they say so. The slab is Mo48Si24, with its lowest 32 atoms held, in a cell of 1.35 nm² by 22.5 Å, with a dipole correction. Its k-mesh is 2×2 shifted for structures and 3×3 shifted for energies, which are extrapolated from a Gaussian smearing of 0.2 eV. Each energy had a search for lower electronic states. rev-vdW-DF2's also tested for a magnet, and the other methods have spin only where it found one. Wavenumbers are with the slab held still, so by the reduced mass the stretch of a bond to one of its atoms is too low, by up to about half where that atom is much the lighter. Reactants and products are each at their lowest found, and apart, from runs that aren't among those timed here. Atoms count as bonded within 1.22 times the sum of their covalent radii plus 0.1 Å, and hollows of different stacking aren't told apart.", "search": "The learned potential PET-MAD began 18 scans and 40 guesses with the bonds half made, and refined the lowest, which it also tried at 24 other places. Another learned potential climbed from 32 copies of the lowest tops. DFT tried 1 of the lowest paths, and a lower one may exist. Moves between sites and conformers are taken to be faster than the step. One calculator jumped between all these structures, which is the likely cause of any warning on its trajectory's energy.", "known_errors": ["Against 15 barriers of small molecules on Ru, Rh, Ir and NiAl, derived from measurements (three are those of functionals that match molecular beams, one of them RPBE), the mean absolute error was 0.41 eV (46% of the mean size) in rev-vdW-DF2, 0.50 (55%) in r²SCAN+rVV10, 0.35 (39%) in optB88-vdW and 0.16 (18%) in RPBE. On average rev-vdW-DF2 put the 7 from the gas 0.56 eV (77%) too low, the 5 splittings on the surface 0.29 eV (31%) too low and the 3 recombinations 0.28 eV (22%) too high. In rev-vdW-DF2, 29 differences between them of over 0.2 eV (0.87 on average) were 58% off, and 86% had the right sign. So rev-vdW-DF2 missed our pass mark (0.2 eV and 25%, with differences under 50% off and 85% right in sign). RPBE met it. Trends between faces are barely tested. No measured case had a halogen, a precursor or a large ligand, or was on Mo or a silicide.", "No measured case had B, Si, P, a bare cluster or a C–C scission, and the error in an energy of formation grows with each atom.", "A random 162 steps were searched again on PET-MAD alone, about three times as hard and from another seed. In rev-vdW-DF2 its top was over 0.1 eV lower (about 14% of a typical barrier) in 24, and that much higher in 11. Only 10 of the lower ones were converged saddles that lead to the products, and those were at most 0.5 eV lower.", "As a test of the program alone, VASP made r²SCAN+rVV10 single points on the same structures for 1099 steps of smaller fragments without spin. Its barriers differed from our DFT code's by a mean 0.004 eV (0.6% of their mean size), and by at most 0.03."], "outcome": "The top is a saddle that was converged on DFT's forces, with a negative curvature along its mode. DFT relaxations from its two sides gave the structures before and after it. Those could stop at 0.05 eV/Å, so either may be a shelf and no true minimum.", "top_above_the_reactants_eV": {"rev-vdW-DF2": 0.44, "r²SCAN+rVV10": 0.52, "optB88-vdW": 0.37, "RPBE": 0.45, "range": "0.15 eV, 34% of their mean size (0.15 eV without RPBE)"}, "reaction_energy_eV": {"rev-vdW-DF2": 0.02, "r²SCAN+rVV10": 0.06, "optB88-vdW": -0.02, "RPBE": 0.05, "range": "0.08 eV, of values near zero (0.08 eV without RPBE)", "signs": "too near zero to tell"}, "rates": {"about": "By transition-state theory, at kT/h over the highest in free energy of the top and the two sides, with no tunnelling, diffusion or count of equivalent paths. Where two fragments meet, a constant is per site, and is to be multiplied by both coverages. The adsorbate's atoms vibrate harmonically on a rigid slab, with imaginary modes and those under 50 cm⁻¹ raised to that, which understates the entropy of what is loosely bound.", "°C": [200, 300, 400], "forward": {"rev-vdW-DF2_zero_point_change_to_the_top_eV": -0.01, "rev-vdW-DF2_prefactor_over_the_top_at_300_°C_per_s": "4.8e+12", "log10_rate_constant_per_s": {"rev-vdW-DF2": [8.1, 8.9, 9.5], "r²SCAN+rVV10": [7.2, 8.2, 8.9], "optB88-vdW": [8.9, 9.5, 10.0], "RPBE": [8.0, 8.8, 9.4], "range": [1.7, 1.3, 1.1], "range_without_RPBE": [1.7, 1.3, 1.1]}}, "backward": {"rev-vdW-DF2_zero_point_change_to_the_top_eV": -0.01, "rev-vdW-DF2_prefactor_over_the_top_at_300_°C_per_s": "3.3e+12", "log10_rate_constant_per_s": {"rev-vdW-DF2": [8.2, 8.9, 9.5], "r²SCAN+rVV10": [7.7, 8.5, 9.1], "optB88-vdW": [8.5, 9.2, 9.7], "RPBE": [8.3, 9.1, 9.6], "range": [0.8, 0.7, 0.6], "range_without_RPBE": [0.8, 0.7, 0.6]}}}, "in_rev-vdW-DF2": {"apart": {"Si2*": "Si to 3 Mo and 2 Si (×2)", "Si*": "Si to 3 Mo and 1 Si"}, "along_the_path": {"before": {"eV_against_the_top_on_the_structures_mesh": -0.46, "parting_Si1–Si2_Å": 2.52, "bonded": "Si to 3 Mo and 2 Si (×2)"}, "top": {"eV_against_the_top_on_the_structures_mesh": 0.0, "parting_Si1–Si2_Å": 3.65, "bonded": "Si to 3 Mo and 2 Si; Si to 1 Mo and 2 Si"}, "after": {"eV_against_the_top_on_the_structures_mesh": -0.38, "parting_Si1–Si2_Å": 4.68, "bonded": "Si to 3 Mo and 2 Si (×2)"}}, "at_the_top": {"bonds_to_the_slab_Å": {"Si1–Si(s)": [2.38, 2.88], "Si1–Mo(s)": [2.51, 2.78, 2.79], "Si2–Si(s)": [2.38, 2.4], "Si2–Mo(s)": [2.64]}, "bader_charge_e": -0.24, "bader_charges_e": {"Si1": -0.13, "Si2": -0.11}, "work_function_eV": {"clean": 4.7, "with_it": 4.82}, "d_band_centre_of_the_bonded_atoms_when_clean_eV": -0.37, "largest_move_of_a_slab_atom_Å": 0.12, "wavenumbers_cm-1": "112i 82 227 242 276 296", "structure_Å": "Si1 0.00 0.00 0.88; Si2 2.68 -2.48 1.01; Mo(s) 0.70 -1.10 -1.58; Mo(s) -1.30 0.34 -1.57; Mo(s) 1.16 1.70 -0.56; Si(s) 2.74 -0.29 0.06; Si(s) -1.31 -1.83 0.12; Mo(s) 2.71 -2.49 -1.62; Si(s) 2.69 -4.67 0.05"}}, "run_times": ["a search for a fragment's poses with the learned potential PET-MAD (74 atoms): 112 s on 16 vCPUs (Intel Xeon).", "a search for a step's saddles with the learned potential PET-MAD (74 atoms): 251 s on 16 vCPUs (AMD EPYC).", "rev-vdW-DF2 search for a saddle and its ends in our DFT code, with the learned potential PET-MAD choosing the steps (74 atoms): 927 s on 16 vCPUs (Intel Xeon).", "rev-vdW-DF2 relaxation of a slab in our DFT code (72 atoms): 31 s on 16 vCPUs (AMD EPYC).", "rev-vdW-DF2 single point on a slab in our DFT code, with a search for lower electronic states, 3 runs (72 to 74 atoms): 19 to 880 s each on 16 vCPUs (AMD EPYC, Intel Xeon).", "r²SCAN+rVV10 single point on a slab in our DFT code, with a search for lower electronic states, 2 runs (72 to 74 atoms): 95 to 188 s each on 16 vCPUs (AMD EPYC, Intel Xeon).", "optB88-vdW single point on a slab in our DFT code, with a search for lower electronic states, 2 runs (72 to 74 atoms): 30 to 38 s each on 16 vCPUs (AMD EPYC).", "RPBE single point on a slab in our DFT code, with a search for lower electronic states, 2 runs (72 to 74 atoms): 39 to 66 s each on 16 vCPUs (AMD EPYC).", "searches for saddles and their ends with a learned potential, and not DFT (74 atoms): 15 s on one shared H100.", "rev-vdW-DF2 force constants of an adsorbate by finite differences in our DFT code (74 atoms): 262 s on 16 vCPUs (AMD EPYC)."]}